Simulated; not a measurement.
{"formula": "BaGaAlO4", "space_group": "C2", "property": "electronic permittivity and Born charges", "method": {"name": "HSE06 perturbation theory, with the ions held, on the structure from r²SCAN", "program": "dft", "known_error": "In our tests of HSE06 on 19 crystals without moments, the electronic permittivity was typically 2% from the measured one, and at worst 35% too low."}, "notes": ["The indices and the reflectance, at normal incidence, hold well below the gap and above the vibrations, and the polarisability is by Clausius and Mossotti's relation. A single permittivity is a mean over directions, and the single index and the reflectance follow from the mean electronic permittivity. The principal indices are listed lowest first, and the birefringence is their spread.", "Tensors have x along a and y in the plane of a and b, and a Born tensor is that of the atom at its site's listed position, with a row for each direction of the field. An element's sites are numbered in the structure's order.", "The structure's stability wasn't tested in HSE06.", "The remaining notes are on the crystal's structure and ground state.", "The gap in r²SCAN is typically 20 to 30% too narrow, by our tests."], "structure": {"cell": {"a": 9.173, "b": 5.259, "c": 8.917, "beta": 91.87}, "sites": [["Ba", "4c", 0.008, 0, 0.24], ["Ga", "4c", 0.1656, 0.47, 0.5551], ["Al", "4c", 0.1669, 0.522, 0.9451], ["O", "2a", 0, 0.6476, 0], ["O", "2b", 0, 0.2884, 0.5], ["O", "4c", 0.1657, 0.5815, 0.7507], ["O", "4c", 0.1797, 0.7475, 0.435], ["O", "4c", 0.1829, 0.194, 0.9803]], "relaxed_in": "r²SCAN", "starting_structure": "a calculated one from the Alexandria database"}, "values": {"electronic_permittivity": 2.92, "refractive_index": 1.71, "principal_refractive_indices": [1.69, 1.711, 1.723], "birefringence": 0.033, "reflectance_below_the_gap": 0.068, "electronic_polarisability_Å3_per_formula_unit": 10.0, "electronic_permittivity_tensor": [[2.92, 0, 0.05], [0, 2.93, 0], [0.05, 0, 2.9]], "born_charges_e": [{"site": "Ba", "mean": 2.66, "tensor": [[2.56, 0, 0.22], [0.01, 2.56, 0.07], [0.21, -0.01, 2.86]]}, {"site": "Ga", "mean": 2.66, "tensor": [[2.7, 0.15, 0.02], [-0.13, 2.75, -0.18], [0.07, 0.05, 2.53]]}, {"site": "Al", "mean": 2.56, "tensor": [[2.55, -0.02, 0.04], [-0.02, 2.57, 0.01], [0.01, -0.09, 2.55]]}, {"site": "O1", "mean": -1.95, "tensor": [[-2.25, 0, 0.32], [0, -1.77, 0], [0.44, 0, -1.84]]}, {"site": "O2", "mean": -2.0, "tensor": [[-2.36, 0, -0.36], [0, -1.85, 0], [-0.34, 0, -1.81]]}, {"site": "O3", "mean": -2.01, "tensor": [[-1.66, 0.24, 0.08], [0.27, -1.71, -0.11], [0.05, -0.1, -2.67]]}, {"site": "O4", "mean": -1.96, "tensor": [[-1.97, -0.32, -0.06], [-0.3, -2.23, 0.49], [-0.07, 0.53, -1.67]]}, {"site": "O5", "mean": -1.93, "tensor": [[-1.87, 0.15, -0.29], [0.13, -2.14, 0.24], [-0.31, 0.29, -1.78]]}]}, "ground_state": {"method": "r²SCAN", "program": "dft", "energy_above_hull_meV_per_atom": 14, "magnetic_order": "none"}, "run_times": {"this_property": ["HSE06 single point (14 atoms, 18 k-points): 11 s on 16 vCPUs (AMD EPYC).", "HSE06 DFPT permittivity and Born charges with their ground state (14 atoms, 18 k-points, further k-points of its own for the field's response): 41 s on 16 vCPUs (AMD EPYC).", "Together these used 14 vCPU-minutes."]}}